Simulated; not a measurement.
{"formula": "W2NiB2", "space_group": "Immm", "property": "Seebeck coefficient against doping and temperature", "of": {"carriers": "electrons"}, "method": {"name": "Boltzmann equation at a constant relaxation time, on r²SCAN's bands with spin–orbit coupling", "program": "The DFT code and BoltzTraP2 26.3.1", "known_error": "In our tests on six undoped semimetals at 300 K, it had the wrong sign in four, and missed the measured coefficients by 9 to 177 μV/K. In later tests with the DFT code on ScAs and WSi₂, whose bands overlap by over 1 eV, it had the right signs, and missed their small coefficients by up to 7 μV/K. Our only test on a doped crystal whose bands overlap by over 0.1 eV in r²SCAN was Cu₃SbSe₄, which is really a semiconductor, and there it missed measured coefficients by up to 340 μV/K."}, "notes": ["BoltzTraP2 interpolated the bands from 662 k-points that symmetry leaves distinct, and misses further points near the edges by about 6 meV.", "Each mass is that of one parabolic band with as many electrons and the same conductivity or Seebeck coefficient. Those are of the electrons alone, and count the undoped crystal's own among them.", "The values without an axis are for grains of all orientations side by side.", "While one sign of carrier conducts, the coefficient depends on how the relaxation time changes with energy, and not on its length. The second set of values has scattering in proportion to the density of states, which in doped crystals missed measurements by more, nearly always falling short, and sometimes had the wrong sign. Among undoped semimetals it had the measured sign in CoSi, NbP, NbAs, TaAs and ScAs, but on r²SCAN's bands not in Fe₂VAl.", "Doping only moves the Fermi level in the static crystal's bands, which is crude at 10²¹ per cm³. Phonon drag and polarons are left out, and whether the crystal can be so doped or so heated isn't calculated."], "caution": "Some of these results are doubtful; see the notes after them.", "structure": {"cell": {"a": 3.19, "b": 4.543, "c": 7.061}, "sites": [["W", "4i", 0, 0, 0.2993], ["Ni", "2b", 0, 0.5, 0.5], ["B", "4g", 0, 0.296, 0]], "relaxed_in": "r²SCAN", "starting_structure": "a calculated one from the Materials Project"}, "values": {"net_doping_per_cm3": [1e+18, 1e+19, 1e+20, 1e+21], "seebeck_coefficient_microvolt_per_K": {"300 K": [3, 3, 2, -5], "600 K": [14, 14, 12, -3], "900 K": [15, 15, 13, -4]}, "seebeck_coefficient_with_scattering_by_density_of_states_microvolt_per_K": {"300 K": [-8, -8, -9, -13], "600 K": [-3, -3, -4, -10], "900 K": [1, 0, 0, -8]}, "seebeck_coefficient_by_axis_microvolt_per_K": {"a": {"300 K": [18, 18, 18, 10], "600 K": [26, 26, 25, 14], "900 K": [23, 23, 22, 9]}, "b": {"300 K": [4, 4, 3, -2], "600 K": [29, 29, 27, 12], "900 K": [42, 42, 40, 22]}, "c": {"300 K": [-17, -17, -18, -22], "600 K": [-19, -19, -21, -35], "900 K": [-24, -24, -26, -42]}}, "conductivity_over_relaxation_time_1e18_per_ohm_m_s": {"300 K": [110, 110, 110, 110], "600 K": [120, 120, 120, 120], "900 K": [130, 130, 130, 130]}, "conductivity_over_relaxation_time_by_axis_1e18_per_ohm_m_s": {"a": {"300 K": [120, 120, 120, 110], "600 K": [130, 130, 120, 120], "900 K": [140, 140, 140, 130]}, "b": {"300 K": [110, 110, 110, 110], "600 K": [120, 120, 120, 120], "900 K": [140, 140, 140, 130]}, "c": {"300 K": [94, 94, 95, 110], "600 K": [110, 110, 110, 120], "900 K": [120, 120, 120, 130]}}, "undoped_seebeck_coefficient_microvolt_per_K": {"300 K": 3, "600 K": 14, "900 K": 15}, "undoped_seebeck_coefficient_with_scattering_by_density_of_states_microvolt_per_K": {"300 K": -8, "600 K": -3, "900 K": 1}, "undoped_seebeck_coefficient_by_axis_microvolt_per_K": {"a": {"300 K": 18, "600 K": 26, "900 K": 23}, "b": {"300 K": 4, "600 K": 29, "900 K": 42}, "c": {"300 K": -17, "600 K": -19, "900 K": -24}}, "undoped_conductivity_over_relaxation_time_1e18_per_ohm_m_s": {"300 K": 110, "600 K": 120, "900 K": 130}, "undoped_conductivity_over_relaxation_time_by_axis_1e18_per_ohm_m_s": {"a": {"300 K": 120, "600 K": 130, "900 K": 140}, "b": {"300 K": 110, "600 K": 120, "900 K": 140}, "c": {"300 K": 94, "600 K": 110, "900 K": 120}}, "undoped_carriers_of_each_sign_per_cm3": {"300 K": 8.1e+20, "600 K": 1e+21, "900 K": 1.4e+21}, "fermi_level_above_the_conduction_band_bottom_eV": {"300 K": [0.21, 0.21, 0.21, 0.26], "600 K": [0.21, 0.21, 0.22, 0.26], "900 K": [0.22, 0.22, 0.22, 0.26]}, "conductivity_mass_in_electron_masses": {"300 K": [0.43, 0.43, 0.44, 0.51], "600 K": [0.52, 0.52, 0.53, 0.59], "900 K": [0.62, 0.62, 0.63, 0.67]}, "seebeck_mass_in_electron_masses": {"300 K": [2.0, 2.0, 2.0, 1.8], "600 K": [1.9, 1.9, 1.9, 1.9], "900 K": [2.1, 2.1, 2.1, 2.1]}, "highest_power_factor_over_relaxation_time_1e10_W_per_m_K2_s": {"300 K": 0.25, "600 K": 0.13, "900 K": 0.22}, "doping_at_that_power_factor_per_cm3": {"300 K": 1e+21, "600 K": 1e+21, "900 K": 1e+21}, "seebeck_coefficient_at_that_power_factor_microvolt_per_K": {"300 K": -5, "600 K": -3, "900 K": -4}, "overlap_of_these_bands_eV": 0.38}, "ground_state": {"method": "r²SCAN", "program": "dft", "energy_above_hull_meV_per_atom": 0, "magnetic_order": "none"}, "notes_on_the_results": {"notes": ["The undoped crystal's own electrons and holes change the coefficient by 10 μV/K or more up to 10²¹ per cm³ at 300 K, up to 10²¹ at 600 K and up to 10²¹ at 900 K, and the second set's often at heavier doping and lower temperature too. Those values, of which some even have their sign reversed, hang on the overlap, and on giving electrons and holes the same relaxation time. r²SCAN can close a real gap. HSE06 gives these bands no gap.", "The bands have an overlap of 0.38 eV, against an overlap of 0.59 eV without spin–orbit coupling. A narrow gap or an overlap can change much with the method, and these results with it.", "Within 0.3 eV of their bottom, the conduction bands have minima at a point near k = (0, 0, 0.75) (2 valleys), at a point near k = (0.15, 0.14, 0.66) (8 valleys, 0.06 eV higher) and at a point near k = (0, 0.19, 0.74) (4 valleys, 0.12 eV higher). Here k is in the reciprocal axes of the conventional cell. Valleys with a barrier of under 15 meV between them count as one.", "If the real crystal has a gap, even HSE06 may leave it too narrow or closed, since the structure was relaxed without one, which can move the bonds that set it.", "The undoped values hang on the overlap, and the coefficient above all on the assumption that electrons and holes have the same relaxation time. At 300 and 600 K the two sets disagree even in its sign, so the bands alone don't settle it.", "The highest power factor is sought among the dopings of 10¹⁷ to 10²¹ per cm³ that give the coefficient the carriers' own sign, and leave the Fermi level within 0.5 eV of the overlap. At 300, 600 and 900 K it is still rising at one of those limits. At 300, 600 and 900 K its coefficient is under 100 μV/K in size, so the carriers' own conduction of heat would leave a poor thermoelectric.", "The remaining notes are on the crystal's structure and ground state.", "Spin–orbit coupling takes the ground state's density of states at the Fermi level from 0.29 to 0.21 per eV per atom."]}, "run_times": {"this_property": ["r²SCAN+SOC single point with band energies, 3 runs (5 atoms, 1,080 k-points): from 11 s (bands at 136 k-points) to 15 s (bands at 302 k-points) on 16 vCPUs (AMD EPYC), summing to 39 s.", "BoltzTraP2, band interpolation and Boltzmann transport (5 atoms, 6 bands, 662 irreducible k-points): 14 s on 4 vCPUs (AMD EPYC).", "BoltzTraP2, band interpolation and search for valleys (5 atoms, 6 bands, 662 irreducible k-points): 10 s on 4 vCPUs (AMD EPYC).", "Together these used 12 vCPU-minutes."]}}